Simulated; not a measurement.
{"formula": "GdYbRh2B2N2", "space_group": "P4mm", "property": "magnetic ground state among collinear orders", "method": {"name": "r²SCAN", "program": "dft", "known_error": "On compounds of Ce, Yb and the actinides in our tests, it told rightly whether a magnet has a net moment or is an antiferromagnet in 29 of 41, and gave moments to 30 of 43 that have no magnetic order. Its competing phases and elements may have used any of our builds. Put on one zero, their energies agreed within 0.13 meV per atom in nine of ten, but about one magnetic run in fifty ended in another state."}, "notes": ["The moments are spins alone, and a site's is that within a sphere whose radius is about 0.4 of its atom's shortest bond.", "The values with spin–orbit coupling rest on a further run, with no atom moved and the spins started along c. All the others leave it out.", "r²SCAN binds trivalent Yb too weakly, by about 0.6 eV for each Yb atom beyond its usual error, and divalent YbCl₂ by 0.4, in our tests against measurement. It also puts Yb's filled 4f levels too high, which narrows the gap of a compound of divalent Yb or closes it.", "r²SCAN can give a metal moments that are too large, or that the real one lacks, and can choose the wrong order."], "caution": "Some of these results are doubtful; see the notes after them.", "structure": {"cell": {"a": 3.714, "c": 7.406}, "sites": [["Gd", "1a", 0, 0, 0], ["Yb", "1b", 0.5, 0.5, 0.3282], ["Rh", "2c", 0.5, 0, 0.6641], ["B", "1a", 0, 0, 0.5078], ["B", "1b", 0.5, 0.5, 0.8205], ["N", "1a", 0, 0, 0.3129], ["N", "1b", 0.5, 0.5, 0.0178]], "relaxed_in": "r²SCAN", "starting_structure": "a calculated one from the Open Quantum Materials Database"}, "values": {"magnetic_order": "antiferromagnetic", "kind_of_order_is_decided_in_this_method": true, "net_moment_μB_per_formula_unit": 0.0, "site_moments_μB": {"Gd": [6.87, -6.87], "Yb": [0.38, -0.38]}, "with_spin_orbit": {"sizes_of_spin_moments_μB": {"Gd": 6.84, "Yb": 0.27}}, "without_it_on_the_same_k_points": {"sizes_of_spin_moments_μB": {"Gd": 6.87, "Yb": 0.38}}, "list_of_orders": [{"order": "the ground state's order (spins opposed in half of the Gd–Yb pairs at 3.58 Å, half of the Gd–Gd pairs at 3.71 Å, all at 5.25 Å, all of the Yb–Yb pairs at 5.25 Å, half of the Gd–Yb pairs at 5.63 Å and none of the Gd–Gd pairs at 7.41 Å)", "energy_meV_per_magnetic_atom": -12.6}, {"order": "spins opposed in half of the Gd–Yb pairs at 3.58 Å, half of the Gd–Gd pairs at 3.71 Å, all at 5.25 Å, all of the Yb–Yb pairs at 5.25 Å, half of the Gd–Yb pairs at 5.63 Å and all of the Gd–Gd pairs at 7.41 Å", "energy_meV_per_magnetic_atom": -3.5}, {"order": "parallel spins", "energy_meV_per_magnetic_atom": 0}]}, "ground_state": {"method": "r²SCAN", "program": "dft", "energy_above_hull_meV_per_atom": 0}, "notes_on_the_results": {"notes": ["By their coarse meshes of k-points, the list's energies can be several meV off.", "Spins are opposed in half of the Gd–Gd pairs at 3.71 Å and in all at 5.25 Å. The spins form alternating (100) layers, 3.7 Å apart. The pairs that N bridges at over 140° are Gd–N–Gd at 5.25 Å (174°), all opposed; and Yb–N–Yb at 5.25 Å (175°), all opposed.", "This is the lowest state found from eight collinear starts. The list's distances and energies, per Gd, are from rougher runs with fewer k-points, on the structure relaxed from parallel spins. With the full k-points, and relaxed only where that promised a gain, this state lies 9.0 meV per Gd below parallel spins. Relaxing this order promised next to no gain, so its structure is the one to which the parallel start relaxed. The list leaves out further states, from +0.4 up.", "Spin–orbit coupling takes the ground state's density of states at the Fermi level from 0.67 to 0.81 per eV per atom."]}}